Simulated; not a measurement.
{"formula": "Li4BeCl6", "space_group": "Cc", "property": "effective masses", "method": {"name": "r²SCAN without spin–orbit coupling or phonons, as the bare bands' conductivity masses, averaged over each edge's carriers at 300 K", "program": "The DFT code and BoltzTraP2 26.3.1", "known_error": "In our tests against HSE06 with spin–orbit coupling, r²SCAN's mean masses were 8% off for the electrons of 12 semiconductors and 13% off for the holes of nine, which were mostly too light."}, "notes": ["A carrier's mass is the harmonic mean over directions.", "The distance to the next band is the least at one k-point, among the states within 0.1 eV of the edge.", "The remaining notes are on the crystal's structure and ground state.", "The gap of a halide in r²SCAN is typically 25 to 35% too narrow, by our tests."], "structure": {"cell": {"a": 11.835, "b": 6.79, "c": 11.845, "beta": 110.3}, "sites": [["Li", "4a", 0, 0.075, 0], ["Li", "4a", 0.1399, 0.2842, 0.3445], ["Li", "4a", 0.3275, 0.3906, 0.6922], ["Li", "4a", 0.3494, 0.1067, 0.0019], ["Be", "4a", 0.0769, 0.2306, 0.7564], ["Cl", "4a", 0.1312, 0.4735, 0.6907], ["Cl", "4a", 0.1388, 0.015, 0.2026], ["Cl", "4a", 0.1438, 0.2463, 0.9374], ["Cl", "4a", 0.3284, 0.245, 0.5082], ["Cl", "4a", 0.3957, 0.2717, 0.1945], ["Cl", "4a", 0.4546, 0.2743, 0.8858]], "relaxed_in": "r²SCAN", "starting_structure": "a calculated one from the Alexandria database"}, "values": {"electron_mass_mₑ": 0.53, "electron_masses_by_direction_mₑ": {"at 7° from [10−1]": 0.52, "across that direction": 0.53}, "electron_density_of_states_mass_mₑ": 0.52, "effective_density_of_conduction_states_at_300_K_per_cm3": 9.4e+18, "conduction_bottom_at": "Γ", "distance_to_the_next_conduction_band_eV": 0.81, "hole_mass_mₑ": 2.8, "hole_masses_by_direction_mₑ": {"along a": 1.4, "along b": 3.5, "normal to the ab plane": 24}, "hole_density_of_states_mass_mₑ": 4.0, "effective_density_of_valence_states_at_300_K_per_cm3": 2e+20, "valence_top_at": "Γ", "distance_to_the_next_valence_band_eV": 0.0}, "ground_state": {"method": "r²SCAN", "program": "dft", "energy_above_hull_meV_per_atom": 12, "magnetic_order": "none"}, "run_times": {"this_property": ["r²SCAN single point with band energies, 6 runs (22 atoms, 24 k-points): from 5 s (bands at 14 k-points) to 62 s (bands at 320 k-points) on 16 vCPUs, summing to 3.1 min.", "BoltzTraP2, band interpolation and Boltzmann transport (22 atoms, 11 bands, 511 irreducible k-points): 23 s on 4 vCPUs (Intel Xeon).", "Together these used 51 vCPU-minutes."]}}